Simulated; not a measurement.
{"formula": "NaSbO3", "space_group": "Pnma", "property": "phonon spectrum", "method": {"name": "harmonic phonons by finite displacements in r²SCAN", "program": "The DFT code for the forces and phonopy 4.13 for the interpolation, with our own scripts for the force constants and sums", "known_error": "In our tests of r²SCAN on insulators without moments, the highest optical frequency at Γ, without any longitudinal shift, was typically 1.3% from the measured one (91 crystals) and the entropy at 298 K 1.2% (62), with nine in ten within about 6 and 4%, but one soft polar mode was 30% too low."}, "notes": ["The force constants are from frozen waves at 8 distinct wavevectors, on a superlattice that is at least 10 Å across.", "The LO–TO splitting is from Born charges and ε∞ found by perturbation theory with r²SCAN.", "The optical frequencies at Γ are without the shift of the longitudinal modes.", "The sums over the modes are given whether or not the crystal survives to each temperature, and leave out anharmonicity and thermal expansion.", "An instability between the calculated wavevectors could be missed, as could a weak one to a uniform strain.", "The Debye temperature is that of a Debye spectrum with the same mean frequency, and can lie far from the usual one, which rests on the sound waves.", "The dispersion's lines are in the reciprocal axes of the conventional cell, and run from Γ up to the wave that doubles the primitive cell. A point with * is interpolated, which is least sure for the lowest branches, and can make a real mode imaginary. At ζ = 0 the longitudinal modes have their shift for that direction.", "Wavevectors q are in the reciprocal axes of the conventional cell.", "The values leave out spin–orbit coupling.", "The remaining notes are on the crystal's structure and ground state.", "A real form can lie above another if it is made at high pressure or temperature. DFT can also misrank two forms, as r²SCAN puts rutile above anatase, and hcp Co above bcc.", "The gap in r²SCAN is typically 20 to 30% too narrow, by our tests."], "caution": "The crystal's structure or ground state is in some doubt; see the notes after the results.", "values": {"has_imaginary_modes": false, "highest_frequency_cm-1": 825, "optical_frequencies_at_gamma_cm-1": [111, 113, 146, 157, 161, 166, 175, 179, 180, 184, 187, 194, 197, 211, 212, 213, 225, 231, 233, 247, 251, 253, 254, 258, 276, 283, 290, 293, 299, 305, 316, 319, 343, 369, 375, 376, 382, 382, 400, 400, 438, 442, 450, 463, 480, 574, 575, 582, 693, 694, 695, 704, 707, 716, 781, 802, 819], "highest_longitudinal_frequency_at_gamma_cm-1": 825, "frequencies_at_zone_boundary_cm-1": {"q = (0, 1/2, 0)": [79, 79, 82, 82, 139, 139, 160, 160, 169, 169, 183, 183, 183, 183, 206, 206, 214, 214, 232, 232, 232, 232, 238, 238, 249, 249, 250, 250, 292, 292, 309, 309, 312, 312, 341, 341, 367, 367, 381, 381, 394, 394, 442, 442, 454, 454, 465, 465, 578, 578, 633, 633, 694, 694, 711, 711, 803, 803, 816, 816], "q = (1/2, 0, 1/2)": [104, 104, 111, 111, 152, 152, 154, 154, 161, 161, 167, 167, 180, 180, 198, 198, 198, 198, 233, 233, 242, 242, 242, 242, 243, 243, 265, 265, 300, 300, 302, 302, 322, 322, 361, 361, 364, 364, 377, 377, 418, 418, 422, 422, 456, 456, 482, 482, 579, 579, 694, 694, 701, 701, 701, 701, 782, 782, 802, 802], "q = (0, 0, 1/2)": [109, 109, 122, 122, 147, 147, 156, 156, 159, 159, 166, 166, 199, 199, 207, 207, 210, 210, 220, 220, 230, 230, 235, 235, 246, 246, 258, 258, 295, 295, 299, 299, 336, 336, 347, 347, 361, 361, 366, 366, 409, 409, 414, 414, 465, 465, 480, 480, 617, 617, 643, 643, 647, 647, 700, 700, 813, 813, 816, 816], "q = (1/2, 0, 0)": [112, 112, 122, 122, 145, 145, 150, 150, 170, 170, 175, 175, 192, 192, 192, 192, 202, 202, 236, 236, 237, 237, 246, 246, 253, 253, 281, 281, 298, 298, 303, 303, 315, 315, 333, 333, 357, 357, 396, 396, 411, 411, 419, 419, 430, 430, 471, 471, 617, 617, 653, 653, 664, 664, 700, 700, 811, 811, 814, 814], "q = (0, 1/2, 1/2)": [121, 121, 129, 129, 133, 133, 148, 148, 167, 167, 180, 180, 199, 199, 203, 203, 215, 215, 218, 218, 231, 231, 236, 236, 248, 248, 263, 263, 295, 295, 295, 295, 336, 336, 343, 343, 356, 356, 364, 364, 406, 406, 417, 417, 469, 469, 470, 470, 641, 641, 648, 648, 649, 649, 657, 657, 820, 820, 821, 821], "q = (1/2, 1/2, 0)": [125, 125, 125, 125, 142, 142, 142, 142, 166, 166, 166, 166, 207, 207, 207, 207, 222, 222, 222, 222, 241, 241, 241, 241, 271, 271, 271, 271, 283, 283, 283, 283, 333, 333, 333, 333, 373, 373, 373, 373, 414, 414, 414, 414, 451, 451, 451, 451, 650, 650, 650, 650, 659, 659, 659, 659, 819, 819, 819, 819], "q = (1/2, 1/2, 1/2)": [129, 129, 129, 129, 148, 148, 148, 148, 164, 164, 164, 164, 179, 179, 179, 179, 216, 216, 216, 216, 236, 236, 236, 236, 280, 280, 280, 280, 296, 296, 296, 296, 339, 339, 339, 339, 367, 367, 367, 367, 413, 413, 413, 413, 469, 469, 469, 469, 631, 631, 631, 631, 698, 698, 698, 698, 802, 802, 802, 802]}, "dispersion_cm-1": {"(ζ, 0, 0)": {"ζ = 0": [0, 0, 0, 111, 113, 146, 157, 161, 172, 175, 179, 180, 184, 187, 194, 197, 211, 212, 216, 225, 231, 233, 251, 253, 254, 258, 261, 275, 283, 290, 293, 299, 316, 319, 343, 369, 375, 376, 382, 383, 400, 400, 401, 438, 442, 450, 463, 489, 574, 575, 582, 693, 694, 704, 707, 716, 781, 802, 819, 820], "ζ = 1/4*": [61, 72, 104, 127, 134, 146, 148, 155, 164, 167, 175, 179, 183, 190, 193, 199, 200, 209, 225, 225, 231, 234, 249, 254, 262, 272, 275, 277, 279, 286, 295, 308, 310, 320, 346, 350, 356, 370, 387, 388, 405, 410, 412, 426, 435, 445, 465, 483, 585, 600, 610, 663, 692, 698, 702, 704, 798, 805, 818, 819], "ζ = 1/2": [112, 112, 122, 122, 145, 145, 150, 150, 170, 170, 175, 175, 192, 192, 192, 192, 202, 202, 236, 236, 237, 237, 246, 246, 253, 253, 281, 281, 298, 298, 303, 303, 315, 315, 333, 333, 357, 357, 396, 396, 411, 411, 419, 419, 430, 430, 471, 471, 617, 617, 653, 653, 664, 664, 700, 700, 811, 811, 814, 814]}, "(0, ζ, 0)": {"ζ = 0": [0, 0, 0, 111, 117, 146, 157, 161, 166, 175, 179, 180, 187, 194, 197, 197, 211, 212, 213, 225, 231, 233, 247, 251, 253, 258, 275, 276, 290, 293, 299, 305, 311, 316, 319, 343, 369, 375, 376, 382, 400, 400, 438, 442, 450, 455, 463, 480, 574, 575, 582, 693, 694, 695, 707, 716, 781, 802, 819, 822], "ζ = 1/4*": [42, 44, 80, 103, 108, 146, 156, 165, 170, 180, 180, 182, 188, 190, 199, 204, 204, 210, 220, 224, 227, 235, 245, 247, 249, 253, 258, 278, 282, 299, 301, 308, 310, 316, 327, 345, 367, 372, 378, 380, 397, 398, 438, 446, 447, 458, 461, 475, 575, 580, 592, 675, 694, 695, 708, 715, 788, 808, 817, 819], "ζ = 1/2": [79, 79, 82, 82, 139, 139, 160, 160, 169, 169, 183, 183, 183, 183, 206, 206, 214, 214, 232, 232, 232, 232, 238, 238, 249, 249, 250, 250, 292, 292, 309, 309, 312, 312, 341, 341, 367, 367, 381, 381, 394, 394, 442, 442, 454, 454, 465, 465, 578, 578, 633, 633, 694, 694, 711, 711, 803, 803, 816, 816]}, "(0, 0, ζ)": {"ζ = 0": [0, 0, 0, 111, 113, 146, 157, 163, 166, 175, 179, 180, 184, 187, 194, 197, 211, 213, 215, 225, 231, 233, 247, 251, 254, 258, 273, 276, 283, 293, 299, 305, 305, 316, 319, 343, 369, 376, 376, 383, 395, 400, 438, 442, 450, 463, 480, 482, 574, 575, 582, 693, 694, 695, 704, 707, 781, 802, 819, 825], "ζ = 1/4*": [59, 72, 101, 125, 138, 144, 147, 161, 165, 167, 171, 180, 187, 190, 191, 193, 205, 210, 210, 227, 230, 237, 239, 251, 260, 264, 265, 267, 284, 295, 302, 304, 314, 315, 340, 349, 364, 366, 375, 385, 388, 395, 427, 437, 454, 472, 476, 482, 584, 596, 603, 669, 680, 682, 698, 703, 801, 805, 819, 822], "ζ = 1/2": [109, 109, 122, 122, 147, 147, 156, 156, 159, 159, 166, 166, 199, 199, 207, 207, 210, 210, 220, 220, 230, 230, 235, 235, 246, 246, 258, 258, 295, 295, 299, 299, 336, 336, 347, 347, 361, 361, 366, 366, 409, 409, 414, 414, 465, 465, 480, 480, 617, 617, 643, 643, 647, 647, 700, 700, 813, 813, 816, 816]}}, "density_of_states": {"bin_width_cm-1": 50, "percent_of_modes": [0, 2, 9, 15, 15, 11, 8, 8, 6, 6, 0, 2, 4, 7, 1, 1, 6]}, "mean_frequency_cm-1": 356, "mean_frequency_by_element_cm-1": {"Na": 214, "Sb": 247, "O": 440}, "debye_temperature_of_the_mean_frequency_K": 683, "widest_gap_cm-1": 85, "branch_groups": [{"branches": 48, "range_cm-1": [0, 489], "kinetic_energy_percent": {"O": 51, "Na": 25, "Sb": 24}}, {"branches": 8, "range_cm-1": [574, 716], "kinetic_energy_percent": {"O": 97}}, {"branches": 4, "range_cm-1": [781, 825], "kinetic_energy_percent": {"O": 96}}], "zero_point_energy_meV_per_atom": 66.2, "vibrational_free_energy_meV_per_atom": {"50 K": 66, "100 K": 65, "200 K": 57, "298 K": 41, "600 K": -43, "1000 K": -211}, "vibrational_entropy_J_per_K_mol_atoms": {"50 K": 0.7, "100 K": 3.8, "200 K": 11.9, "298 K": 18.8, "600 K": 33.8, "1000 K": 46.0}, "isochoric_heat_capacity_J_per_K_mol_atoms": {"50 K": 2.0, "100 K": 7.8, "200 K": 15.4, "298 K": 19.2, "600 K": 23.1, "1000 K": 24.2}, "isochoric_specific_heat_at_298_K_J_per_g_K": 0.499, "mean_on_site_force_constant_N_per_m": {"Na": 68, "Sb": 564, "O": 223}, "rms_displacement_along_one_axis_at_298_K_Å": {"Na": 0.098, "Sb": 0.048, "O": 0.08}, "rms_displacement_along_one_axis_at_0_K_Å": {"Na": 0.061, "Sb": 0.027, "O": 0.056}, "rms_displacement_by_axis_at_298_K_Å": {"Na": {"a": 0.098, "b": 0.101, "c": 0.093}, "Sb": {"a": 0.048, "b": 0.048, "c": 0.049}, "O": {"a": 0.082, "b": 0.081, "c": 0.077}}}, "structure": {"cell": {"a": 5.462, "b": 7.677, "c": 5.388}, "sites": [["Na", "4c", 0.04, 0.25, 0.4912], ["Sb", "4a", 0, 0, 0], ["O", "4c", 0.4765, 0.25, 0.5882], ["O", "8d", 0.2052, 0.5454, 0.7027]], "relaxed_in": "r²SCAN", "starting_structure": "a measured one from the Crystallography Open Database"}, "ground_state": {"method": "r²SCAN", "program": "dft", "energy_above_hull_meV_per_atom": 49, "magnetic_order": "none"}, "notes_on_the_results": {"notes": ["The zone's boundary is listed only where a wave doubles the cell. The softest mode there has 67% of its kinetic energy on Sb and 24% on O, and moves the atoms mostly along c.", "The remaining notes are on the crystal's structure and ground state.", "The crystal lies 49 meV per atom above another structure of this formula, a measured one (COD 9005220) in space group R-3."]}, "run_times": {"this_property": ["r²SCAN single point (20 atoms, 128 k-points): 33 s on 4 vCPUs (Intel Xeon).", "r²SCAN single point, 80 runs: from 14 s to 59 s (both of those: 40 atoms, 64 k-points) on 16 vCPUs, summing to 44 min.", "r²SCAN DFPT permittivity and Born charges with their ground state (20 atoms, 72 k-points, further k-points of its own for the field's response): 48 s on 4 vCPUs (Intel Xeon 6975P-C).", "phonopy, phonon spectrum and thermal properties from given force constants (20 atoms): 4 s on 4 vCPUs (AMD EPYC).", "phonopy, phonon density of states from given force constants (20 atoms): 2 s on 4 vCPUs (AMD EPYC).", "phonopy, phonon dispersion from given force constants (20 atoms): 3 s on 4 vCPUs (AMD EPYC).", "Together these used 12 vCPU-hours."]}}